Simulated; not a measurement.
{"material": "amorphous Al₀.₇Ti₀.₃O₁.₂N₀.₃ on GaN", "family": "amorphous insulators on GaN and silicon carbide", "design": {"channel": "GaN", "host": "Al", "guest": "Ti", "share": 0.3, "nitrogen": 0.2}, "what": "one cell of amorphous Al₀.₇Ti₀.₃O₁.₂N₀.₃", "formula": "Al35Ti15N15O60", "method": "Quenched from the melt with the learned potential PET-MAD, which also gave the vibrations, and relaxed with its cell in r²SCAN (our DFT code). The gap with vibrations is from one snapshot, so its difference from the gap at rest is noisy. A gap is at Γ. It passes over one filled level for every 20 anions, and up to as many empty ones that are spread over fewer than ten atoms. The optical permittivity is from r²SCAN in VASP.", "check_against_measurements": {"summary": "Barriers for holes were compared with 18 photoemission values from three groups, mostly of simple oxides on GaN. A change of insulator within one group's values was 0.63 eV off, against 1.03 eV for predicting no change, but among the metal oxides alone it was hardly better than predicting no change. Barriers for electrons failed the same check (1.6 eV off, no better than no change), and oxynitrides, the interface's own dipole and the other properties are unchecked.", "properties": {"barrier for holes": {"bar": "missed, with an error in a change of 0.63 eV, where 0.5 was allowed and predicting no change gives 1.03", "least_change_taken_as_resolved": "0.65 eV"}}, "failed": {"barrier for electrons": "an error in a change of 1.63 eV, against a bar of 0.50 and 1.60 for predicting no change"}}, "known_limit": "Against 12 measured cases on GaN and SiC, ten of this method's conduction edges were within about 0.8 eV, as often high as low. MgO's was about 3 eV too low, and that of an oxide of Al and Ti 1.5 eV too high. So a change in the barrier for electrons between insulators was no better than predicting none.", "caveats": ["By our own rule, a cell is partly crystallised if its cations' strongest Bragg peak is over half a perfect crystal's. Glassy ones have 0.15 to 0.4 of it, and some lie between.", "The hybrid's gaps of these glasses can miss those of real films by about 2 eV either way. Silica's is 9.9 eV against a measured 8.9 (Afanas'ev and Stesmans, 2000), and MgO's barriers on GaN are 2.3 eV for holes and 0.1 for electrons, against a measured 1.2 and 2.8 (Supardan and colleagues, 2019)."], "quench_ps": 13.8, "partly_crystallised": false, "density_g_cm3": 3.032, "optical_permittivity_zz": 3.594, "gap_ev": {"r2scan": 2.937, "hse06": 3.978, "dielectric_dependent_pbe0": 5.002, "dielectric_dependent_pbe0_with_vibrations": 4.846}, "cations": {"Al": {"anions_around": 4.286, "median_bond_angstrom": 1.824}, "Ti": {"anions_around": 5.467, "median_bond_angstrom": 1.954}}, "largest_force_left_ev_angstrom": 0.059, "structure_from_learned_potential": {"lattice_angstrom": [[11.575, 0.0, 0.0], [0.0, 11.575, 0.0], [0.0, 0.0, 11.575]], "sites_fractional": [["Ti", 0.4626, 0.3029, 0.0026], ["O", 0.4628, 0.2995, 0.2757], ["N", 0.0721, 0.1787, 0.2344], ["O", 0.5323, 0.8071, 0.5983], ["O", 0.0813, 0.7303, 0.2128], ["O", 0.3322, 0.9322, 0.4693], ["O", 0.8443, 0.1753, 0.1388], ["Ti", 0.6515, 0.8383, 0.4921], ["N", 0.691, 0.9868, 0.483], ["O", 0.8499, 0.0075, 0.2895], ["O", 0.1904, 0.0736, 0.0509], ["N", 0.3465, 0.075, 0.2585], ["N", 0.7952, 0.765, 0.4806], ["N", 0.1663, 0.2209, 0.8169], ["Al", 0.0697, 0.6477, 0.7264], ["O", 0.1465, 0.556, 0.9806], ["Al", 0.0152, 0.2637, 0.8235], ["Al", 0.8405, 0.0158, 0.4427], ["Ti", 0.9142, 0.2475, 0.5867], ["Ti", 0.4922, 0.6476, 0.9712], ["O", 0.7515, 0.5858, 0.6915], ["Al", 0.057, 0.2962, 0.12], ["Ti", 0.0907, 0.5633, 0.2206], ["Al", 0.6276, 0.5082, 0.6239], ["Al", 0.3493, 0.0734, 0.419], ["Ti", 0.5512, 0.8844, 0.988], ["Al", 0.1962, 0.0779, 0.2063], ["O", 0.5435, 0.0196, 0.8832], ["O", 0.0361, 0.7488, 0.9871], ["Al", 0.3772, 0.6603, 0.1873], ["Al", 0.0525, 0.8428, 0.1075], ["Al", 0.4012, 0.9328, 0.2133], ["O", 0.0125, 0.418, 0.1958], ["O", 0.813, 0.5746, 0.2954], ["Ti", 0.5151, 0.5873, 0.4081], ["Ti", 0.1316, 0.9569, 0.4994], ["Al", 0.7565, 0.2624, 0.2342], ["O", 0.8105, 0.3832, 0.8684], ["O", 0.9843, 0.9909, 0.4912], ["O", 0.1524, 0.7466, 0.8021], ["Al", 0.8589, 0.4705, 0.1886], ["O", 0.0142, 0.3923, 0.7292], ["Al", 0.2226, 0.2009, 0.9691], ["N", 0.5945, 0.7313, 0.3627], ["Ti", 0.8602, 0.4656, 0.7524], ["O", 0.9783, 0.2721, 0.9785], ["Al", 0.2447, 0.8642, 0.7656], ["N", 0.3589, 0.3961, 0.8738], ["O", 0.8255, 0.3647, 0.3225], ["N", 0.1374, 0.7964, 0.4536], ["Al", 0.2733, 0.4593, 0.0041], ["Al", 0.4766, 0.4819, 0.8068], ["O", 0.5566, 0.5117, 0.9423], ["Al", 0.7968, 0.4783, 0.4189], ["Al", 0.3882, 0.8083, 0.5288], ["O", 0.1994, 0.1114, 0.4479], ["O", 0.6615, 0.1861, 0.3266], ["O", 0.1831, 0.3288, 0.043], ["O", 0.4156, 0.9533, 0.0622], ["Al", 0.7576, 0.7057, 0.3387], ["O", 0.1981, 0.8514, 0.0582], ["O", 0.9439, 0.9508, 0.107], ["Al", 0.9968, 0.6047, 0.9705], ["Al", 0.638, 0.1359, 0.4841], ["O", 0.9194, 0.5715, 0.0899], ["O", 0.5766, 0.1889, 0.0993], ["O", 0.3267, 0.8193, 0.9004], ["O", 0.7495, 0.1766, 0.9122], ["Al", 0.5989, 0.8113, 0.2247], ["Al", 0.2938, 0.3094, 0.7605], ["O", 0.8286, 0.165, 0.4861], ["O", 0.3917, 0.6227, 0.8391], ["O", 0.4672, 0.5584, 0.2587], ["O", 0.3604, 0.1679, 0.7174], ["O", 0.9644, 0.5846, 0.8221], ["Ti", 0.4703, 0.717, 0.7326], ["O", 0.2297, 0.3311, 0.3253], ["O", 0.1305, 0.946, 0.2539], ["Al", 0.4516, 0.1318, 0.838], ["O", 0.3361, 0.6242, 0.0413], ["Al", 0.6418, 0.098, 0.9867], ["N", 0.1548, 0.5738, 0.6034], ["O", 0.3751, 0.6673, 0.4766], ["Ti", 0.0615, 0.658, 0.4965], ["O", 0.5611, 0.7615, 0.8663], ["O", 0.7553, 0.7998, 0.2178], ["O", 0.2639, 0.0, 0.843], ["Ti", 0.5105, 0.1589, 0.2596], ["O", 0.2483, 0.5552, 0.2253], ["Al", 0.1804, 0.81, 0.3026], ["O", 0.0684, 0.5636, 0.3682], ["N", 0.6479, 0.5069, 0.4692], ["Al", 0.1147, 0.4117, 0.6057], ["N", 0.0497, 0.3021, 0.5115], ["O", 0.5421, 0.9468, 0.2614], ["Al", 0.9508, 0.081, 0.2011], ["O", 0.1735, 0.971, 0.6585], ["O", 0.5983, 0.4043, 0.7325], ["N", 0.5197, 0.7481, 0.1021], ["O", 0.3859, 0.462, 0.4407], ["N", 0.4783, 0.5689, 0.657], ["O", 0.4867, 0.132, 0.4395], ["O", 0.5548, 0.2437, 0.8615], ["O", 0.8016, 0.3585, 0.6419], ["Al", 0.797, 0.9316, 0.1584], ["Al", 0.1235, 0.2391, 0.386], ["O", 0.3267, 0.7956, 0.2496], ["Al", 0.8382, 0.6635, 0.5881], ["Al", 0.2206, 0.0963, 0.736], ["O", 0.3813, 0.4017, 0.1032], ["Al", 0.8243, 0.2764, 0.0004], ["O", 0.267, 0.3919, 0.6366], ["N", 0.3755, 0.1803, 0.9687], ["N", 0.6788, 0.954, 0.0539], ["Ti", 0.3518, 0.4152, 0.289], ["O", 0.9332, 0.1782, 0.7276], ["O", 0.9745, 0.7176, 0.6316], ["Ti", 0.6841, 0.2658, 0.7597], ["Ti", 0.212, 0.7207, 0.959], ["Al", 0.2844, 0.9578, 0.9883], ["O", 0.3369, 0.7932, 0.6719], ["O", 0.9006, 0.5425, 0.5169], ["Al", 0.3287, 0.535, 0.5667], ["O", 0.7676, 0.3698, 0.1122], ["O", 0.6428, 0.1858, 0.6377]]}, "structure_after_r2scan": {"lattice_angstrom": [[11.586, -0.115, -0.107], [-0.115, 11.696, -0.161], [-0.107, -0.161, 11.453]], "sites_fractional": [["Ti", 0.4665, 0.318, 0.0007], ["O", 0.4604, 0.2912, 0.2708], ["N", 0.073, 0.1742, 0.2309], ["O", 0.5297, 0.8064, 0.6025], ["O", 0.0874, 0.7275, 0.209], ["O", 0.3307, 0.9316, 0.4727], ["O", 0.8438, 0.1799, 0.1286], ["Ti", 0.6567, 0.8335, 0.5038], ["N", 0.6918, 0.9799, 0.479], ["O", 0.8487, 0.0119, 0.2837], ["O", 0.1965, 0.0745, 0.0468], ["N", 0.3435, 0.0685, 0.2612], ["N", 0.7969, 0.758, 0.4861], ["N", 0.1726, 0.2203, 0.8192], ["Al", 0.0719, 0.643, 0.7277], ["O", 0.149, 0.5563, 0.9753], ["Al", 0.0226, 0.2632, 0.8203], ["Al", 0.8399, 0.0157, 0.438], ["Ti", 0.9153, 0.2465, 0.5858], ["Ti", 0.4915, 0.6545, 0.9766], ["O", 0.7516, 0.5814, 0.6939], ["Al", 0.0574, 0.2946, 0.121], ["Ti", 0.0808, 0.5612, 0.2177], ["Al", 0.6212, 0.5116, 0.6259], ["Al", 0.3484, 0.0702, 0.4223], ["Ti", 0.5562, 0.8889, 0.9897], ["Al", 0.1943, 0.0729, 0.2039], ["O", 0.5475, 0.0291, 0.8888], ["O", 0.0401, 0.7461, 0.9887], ["Al", 0.3578, 0.6488, 0.2002], ["Al", 0.059, 0.8456, 0.1109], ["Al", 0.3998, 0.929, 0.2125], ["O", 0.0065, 0.4106, 0.2009], ["O", 0.8056, 0.5718, 0.2929], ["Ti", 0.5123, 0.5922, 0.4098], ["Ti", 0.1293, 0.9586, 0.5016], ["Al", 0.7329, 0.2569, 0.2125], ["O", 0.8105, 0.3858, 0.8649], ["O", 0.983, 0.9899, 0.4886], ["O", 0.1526, 0.7487, 0.8016], ["Al", 0.854, 0.464, 0.1884], ["O", 0.0158, 0.3893, 0.7266], ["Al", 0.2298, 0.2041, 0.9741], ["N", 0.5937, 0.7365, 0.3667], ["Ti", 0.8604, 0.463, 0.7474], ["O", 0.981, 0.2751, 0.9734], ["Al", 0.2444, 0.8664, 0.7651], ["N", 0.3593, 0.3993, 0.8765], ["O", 0.8032, 0.3622, 0.3106], ["N", 0.1348, 0.7981, 0.4555], ["Al", 0.272, 0.4617, 0.006], ["Al", 0.4739, 0.4875, 0.8072], ["O", 0.5558, 0.5206, 0.9444], ["Al", 0.7854, 0.4739, 0.4138], ["Al", 0.3875, 0.8086, 0.528], ["O", 0.1998, 0.1096, 0.4517], ["O", 0.6596, 0.1803, 0.3297], ["O", 0.185, 0.3304, 0.048], ["O", 0.4201, 0.958, 0.0636], ["Al", 0.7544, 0.7025, 0.3402], ["O", 0.2023, 0.8558, 0.0548], ["O", 0.9469, 0.9483, 0.1044], ["Al", 0.9998, 0.6029, 0.9718], ["Al", 0.6423, 0.1303, 0.4841], ["O", 0.9324, 0.5671, 0.0979], ["O", 0.6051, 0.1934, 0.1124], ["O", 0.3296, 0.8214, 0.8989], ["O", 0.7484, 0.1801, 0.9022], ["Al", 0.6009, 0.8195, 0.2327], ["Al", 0.2964, 0.3098, 0.7585], ["O", 0.8225, 0.1607, 0.4886], ["O", 0.3864, 0.6247, 0.8425], ["O", 0.4646, 0.5619, 0.2588], ["O", 0.3642, 0.1714, 0.7196], ["O", 0.9666, 0.5815, 0.8216], ["Ti", 0.461, 0.7218, 0.7381], ["O", 0.2318, 0.325, 0.3246], ["O", 0.132, 0.9393, 0.2486], ["Al", 0.4546, 0.1364, 0.8444], ["O", 0.3363, 0.6318, 0.0473], ["Al", 0.6547, 0.0998, 0.991], ["N", 0.1562, 0.5725, 0.6019], ["O", 0.3707, 0.668, 0.4737], ["Ti", 0.0611, 0.6607, 0.4973], ["O", 0.5598, 0.7654, 0.8655], ["O", 0.7561, 0.7997, 0.223], ["O", 0.281, 0.0037, 0.8404], ["Ti", 0.5105, 0.1492, 0.2637], ["O", 0.2393, 0.5477, 0.2271], ["Al", 0.1821, 0.8093, 0.3047], ["O", 0.0522, 0.5702, 0.3657], ["N", 0.6419, 0.513, 0.4696], ["Al", 0.1146, 0.411, 0.6033], ["N", 0.0484, 0.2991, 0.5071], ["O", 0.5406, 0.9526, 0.263], ["Al", 0.944, 0.0866, 0.1929], ["O", 0.1695, 0.9708, 0.663], ["O", 0.5918, 0.4065, 0.7296], ["N", 0.5328, 0.7615, 0.0973], ["O", 0.3867, 0.4629, 0.4399], ["N", 0.4743, 0.5724, 0.6593], ["O", 0.488, 0.1287, 0.4407], ["O", 0.5537, 0.2554, 0.8651], ["O", 0.798, 0.3505, 0.6419], ["Al", 0.8029, 0.9231, 0.1558], ["Al", 0.1256, 0.2346, 0.3849], ["O", 0.3273, 0.7921, 0.252], ["Al", 0.8373, 0.6536, 0.5882], ["Al", 0.2263, 0.0965, 0.7376], ["O", 0.3827, 0.4121, 0.1056], ["Al", 0.8279, 0.28, 0.9915], ["O", 0.2663, 0.392, 0.6364], ["N", 0.384, 0.1898, 0.9794], ["N", 0.6884, 0.9575, 0.0522], ["Ti", 0.3549, 0.4063, 0.2869], ["O", 0.9418, 0.1751, 0.7219], ["O", 0.9757, 0.7095, 0.6328], ["Ti", 0.6792, 0.2706, 0.7588], ["Ti", 0.214, 0.7222, 0.9582], ["Al", 0.2902, 0.9596, 0.9864], ["O", 0.332, 0.7945, 0.6694], ["O", 0.8924, 0.5297, 0.5191], ["Al", 0.3278, 0.5354, 0.5666], ["O", 0.7649, 0.3721, 0.0974], ["O", 0.6389, 0.1817, 0.6392]]}, "run_times": ["r²SCAN and HSE06 on the channel's crystal in our DFT code (4 atoms): 11 s on 16 vCPUs (Intel Xeon).", "melt, quench and vibrations of the glass with PET-MAD, 6 runs (125 atoms): 2,879 to 2,995 s each on 4 vCPUs (AMD EPYC).", "r²SCAN relaxation of the glass in our DFT code, 6 runs (125 atoms): 216 to 622 s each on 16 vCPUs (Intel Xeon).", "levels of the glass in our DFT code, once with HSE06 and twice with dielectric-dependent PBE0, 6 runs (125 atoms): 297 to 568 s each on 16 vCPUs (Intel Xeon).", "melt and quench of the insulator on the channel with PET-MAD, 10 runs (301 atoms): 1,548 to 1,839 s each on 16 vCPUs (AMD EPYC).", "r²SCAN relaxation of the stack in our DFT code, 10 runs (391 atoms): 313 to 808 s each on 16 vCPUs (Intel Xeon)."]}